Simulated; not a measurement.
{"title": "A matched pair for the selective deposition of HfO₂: Hf(MeCp)₂Me(OMe), with pyridine as the inhibitor, on W(110) and on Si₃N₄", "precursor": "Hf(MeCp)₂Me(OMe) [methoxo(methyl)bis(methylcyclopentadienyl)hafnium]", "inhibitor": "pyridine", "co-reactant": "H₂O [water]", "series": ["Selective deposition: each precursor, after pyridine, on two surfaces. The first is bare W(110), and the second is amorphous Si₃N₄ with 4.3 NH₂ and 4.3 NH per nm²", "Selective deposition: Hf(MeCp)₂Me(OMe) [methoxo(methyl)bis(methylcyclopentadienyl)hafnium], after each inhibitor, on two surfaces. The first is bare W(110), and the second is amorphous Si₃N₄ with 4.3 NH₂ and 4.3 NH per nm²"], "method": "Plane-wave PAW DFT, on periodic slabs. Learned potentials quenched any glass and proposed the poses and paths, and r²SCAN+rVV10 refined the lowest, so it gives the structures, bond lengths and charges. The other functionals' energies are single points on those structures, with hybrids only where the slab has a gap. A lower pose or path may exist, and only a few sorts of first reaction were searched. On a layer those were up to three sorts at what is left of the surface, and one attack on the inhibitor.", "known_errors": "Such calculations failed our test of whether they predict a measured selectivity. A kinetic rule, which we fixed beforehand, turned their energies into a call of growth on one surface, on the other, or with no selectivity. It was right for 22 of 50 published cases (44%), where always saying “no selectivity” is right for 25. Of the 25 selective cases it got 6 and had 3 backwards, and it called 9 of the other 25 selective. Where all the functionals agreed it was right for 19 of 38. On 24 further cases it got 11, as does that same guess. This tests the slabs, the energies and that rule together, and says nothing of any one energy's accuracy. The simpler comparisons of rates that are given here weren't tested themselves, and neither they nor the methods' agreement should be read as a forecast of whether or where a film grows. Each surface is one small, ideal patch, which is taken to stay as it is. A rate is that of the most reactive site that was found, however scarce, so a face with few such sites can seem as reactive as one with many. Steps, grain boundaries, dirt, later reactions, the precursor's decomposition in the gas and the growth of nuclei are left out, so a ratio of first steps' rates isn't a film's selectivity. This method's transition states missed our check against measurements: r²SCAN+rVV10 put 18 of 19, mostly of small molecules on silicon and metals, lower against the gas than experiments do, and was off by 0.38 eV on average (76% of their mean size, or 3.7 decades in a rate at 250 °C), and rev-vdW-DF2 by 0.30 eV (59%). A second check judged r²SCAN+rVV10's mean errors by pass marks that we fixed beforehand. Its measurements are mostly of small molecules, and its desorptions mostly of weakly bound ones, near 200 K. The 55 free-energy barriers to desorption from metals were 22% off, mostly too high, which passes, but is no better than guessing one value for all (rev-vdW-DF2 was 30% off, mostly too low, and misses). Without Au and Ag r²SCAN+rVV10's error is 32%, which would miss. The 31 on bare oxides and graphite were 18% off, which passes (rev-vdW-DF2 was 29% off, and misses). The 20 prefactors of desorption were 1.5 decades off, mostly too high, which only just passes, but is no better than guessing one value for all. The 16 free-energy barriers to a first reaction on metals were 26% off, mostly too low, which misses (rev-vdW-DF2 was 26% off, mostly too low, and misses). The 14 free-energy barriers to a layer's decomposition on metals were 51% off, mostly too high, which misses, and is no better than guessing one value for all (rev-vdW-DF2 was 50% off, and misses). The worst was four times too high, in a perfect layer that left its fragments no free site, and 3 more layers gave no value. The 10 chances that a precursor reacts at a collision were 4.2 decades off, too high in 8, which misses, and is no better than guessing one value for all (rev-vdW-DF2 was 4.0 decades off, too high in 8, and misses). About half of those references are our estimates from the dose that saturates a face, whereas the calculation is for its best site. The 12 chances that H₂ or CH₄ reacts at a collision with a metal were 1.6 decades off, too high in 12, which passes (rev-vdW-DF2 was 1.0 decades off, too high in 10, and passes). The 43 full layers' densities were 27% off, which misses. On metals the outcome was right for 42 of 43 molecules that react on heating, and 18 of 27 that leave whole, which misses. Another 5 of its slowest cases hadn't ended. No rate was checked for a precursor of Mo, Ru or Hf, on a native oxide, or for any precursor on a layer. The Si₃N₄ slab isn't in its lowest form. The values here count from the slab as it was prepared, unless they say otherwise.", "definitions": "Energies are electronic ones, in eV, with no zero-point term. A binding energy, a top and a reaction energy count from the surface and the molecule apart, and are negative where they lie lower. A reaction's top is its highest saddle, or what stands in for one, and its products may lie higher still. Its barrier is that top above the whole molecule's bound state, as it's given. No barrier was searched between that state and the gas or a path's start, so the desorption barrier is taken as the binding's size. A reaction's values are those of the site where its path was followed, and its product may lie lower at another. A table of the fastest reaction's rates takes each method's own fastest at each temperature. But on a layer each reaction's way in from the gas was followed too, and gives the top where it's the harder step. A layer's loss counts from the intact layer, with any co-reactant apart. It's that of one of the better-held molecules, so a weaker one may go sooner, and the last ones later. A method that has no value for it is given r²SCAN+rVV10's in the fates. Those and the uptakes are a freshly dosed layer's, before any co-reactant. A star marks what is bound to the surface, and ·H a molecule or ligand that has taken up a hydrogen.", "rates": {"about": "Rates are by transition-state theory, from each named method's energies on r²SCAN+rVV10's structures, with a value for each temperature. The spread is the range of the methods' logarithms. rev-vdW-DF2 and optB88-vdW are close kin, so their agreement shows little. Gases are ideal, with their translation, rigid rotation, symmetry number and spin. Calculated vibrations are r²SCAN+rVV10's harmonic ones, of the whole molecule and of the surface's light atoms that it engages. A small imaginary one counts as real, and any under 50 cm⁻¹ is raised to that. Estimated vibrations come from a rule of ours, which turns a gas's rigid motions into soft vibrations and is fitted to calculated ones, so their prefactors are only typical ones. On 919 calculated states, most of them outside that fit, it misses the free energy's thermal part by 12% on average (about 13-fold in a rate at 280 °C), and by far more with bulky ligands, so it's shifted to match a like calculated state where there is one. For a bulky precursor that is bonded or reacting on an insulator's layer, that shift instead comes from fits of ours to how tightly its structure is held, made on about 4,000 calculated states. With each face left out in turn, they miss those states' thermal part by 5% on average (about threefold in a rate at 250 °C). They're less sure in the most crowded states, and at a top that is no saddle. On a conductor's layer the same fits are used, and are less sure, since they were made on insulators. They're corrected there by half of their mean miss on the clean face, for that precursor or else for others. Every site is taken to cover 0.2 nm², to match the calculated one, to ignore its neighbours and to trap each molecule that strikes it while it's empty. Desorption follows from that by detailed balance. “At once” marks a constant over kT/h, about 10¹³ s⁻¹, where this theory fails and no spread is given. A reaction's rate is how fast an unreacted site is converted for good, if that were its only reaction. A product can fall back until its by-product leaves, or until a further step uses it up, which is assumed to take a second. Only the time that a site spends unreacted is counted, so a rate can exceed that step's. A layer's group that leaves as a molecule counts as lost only once it's in the gas. An H atom that splits off an arriving molecule on a metal is assumed not to return. The rate includes the wait for a molecule, so it can't exceed the collisions, and methods that all reach that limit may still differ on the barrier. Tunnelling, other conformers and a weakly bound molecule's free gliding are left out, so the spread isn't the whole error. These are single steps on an ideal face, and not rates of growth.", "celsius": [150, 250, 350], "pressures_Pa": {"precursor": 10, "inhibitor": 100, "co-reactant": 100}}, "surfaces": {"W(110)": {"is": "bare W(110)", "work_function_eV": {"r²SCAN+rVV10": 4.99}}, "Si₃N₄": {"is": "amorphous Si₃N₄ with 4.3 NH₂ and 4.3 NH per nm²", "note": "This is one patch of 1.2 nm² of one glass, whose sites differ from each other and from other patches'. Its top has tetrahedra that share an edge, which may be unusually reactive.", "slab's_band_edges_from_the_vacuum_eV": {"r²SCAN+rVV10": {"highest_filled": -4.53, "lowest_empty": -0.76}, "HSE06-D3(BJ)": {"highest_filled": -5.15, "lowest_empty": -0.75}}}}, "precursor_on_the_clean_surfaces": {"Si₃N₄": {"cell": "1.16 nm², 105 atoms before the gas, 1×1 k-points and 540 eV", "whole_molecule": {"held_by": "1 hydrogen bond between its O and the face's H", "shortest_distances_Å": {"its O to the face's H": 2.02}, "bader_charge_of_the_bound_molecule_e": 0.0, "binding_energy_eV": {"r²SCAN+rVV10": -1.04, "rev-vdW-DF2": -0.92, "optB88-vdW": -1.24, "HSE06-D3(BJ)": -1.2, "ωB97M-V": -1.17, "spread": "0.32 eV (31%)"}, "vibrations": "calculated", "desorption": {"log10_prefactor_per_second_at_250_C": 19.7, "log10_rate_constant_per_second": {"r²SCAN+rVV10": [8.5, 10.7, 12.1], "rev-vdW-DF2": [10.1, 11.9, "at once"], "optB88-vdW": [6.3, 8.8, 10.6], "HSE06-D3(BJ)": [6.7, 9.2, 10.9], "ωB97M-V": [7.0, 9.5, 11.1], "spread": [3.8, 3.1, null]}}}, "fastest_reaction_by_r²SCAN+rVV10_at_250_C": {"equation": "N–H* + Hf(MeCp)₂Me(OMe) → N–Hf(MeCp)₂Me* + MeOH", "sort": "exchange of its OMe with the face's N–H", "lengths_at_its_top_Å": {"N–H, parting": 1.39, "H–O, forming": 1.12, "Hf–N, forming": 2.31}, "reaction_energy_with_the_by_product_in_the_gas_eV": {"r²SCAN+rVV10": -0.12, "rev-vdW-DF2": -0.03, "optB88-vdW": -0.28, "HSE06-D3(BJ)": -0.44, "ωB97M-V": -0.35, "spread": "0.41 eV (342%)"}, "desorption_barrier_of_the_by_product_eV": {"r²SCAN+rVV10": 0.32, "rev-vdW-DF2": 0.24, "optB88-vdW": 0.33, "HSE06-D3(BJ)": 0.27, "ωB97M-V": 0.28, "spread": "0.09 eV (28%)"}, "vibrations": "calculated", "log10_prefactor_per_second_at_250_C": 10.8}, "other_reactions": [{"equation": "N–H* + Hf(MeCp)₂Me(OMe) → N–Hf(MeCp)₂(OMe)* + CH₄", "r²SCAN+rVV10": {"reaction_energy_with_the_by_product_in_the_gas_eV": -1.95}}]}}, "inhibitor_on_the_clean_surfaces": {"W(110)": {"cell": "1.13 nm², 64 atoms before the gas, 3×3 k-points and 510 eV", "whole_molecule": {"held_by": "1 bond between its N and the face's W and 9 bonds between its C and the face's W", "shortest_distances_Å": {"its N to the face's W": 2.08, "its C to the face's W": 2.19}, "its_most_stretched_bond": "N–C, by 6%", "bader_charge_of_the_bound_molecule_e": -1.25, "binding_energy_eV": {"r²SCAN+rVV10": -3.34, "rev-vdW-DF2": -2.88, "optB88-vdW": -2.62, "spread": "0.72 eV (22%)"}, "vibrations": "calculated", "desorption": {"log10_prefactor_per_second_at_250_C": 18.5, "log10_rate_constant_per_second": {"r²SCAN+rVV10": [-21.6, -13.9, -8.7], "rev-vdW-DF2": [-16.1, -9.5, -5.0], "optB88-vdW": [-12.9, -6.9, -2.9], "spread": [8.7, 7.0, 5.8]}}}, "fastest_reaction_by_r²SCAN+rVV10_at_250_C": {"equation": "pyridine → C₅H₄N* + H*, by C–H scission", "doubts": ["Some of these results are doubtful; see the notes after them."], "sort": "scission of one of its C–H bonds", "lengths_at_its_top_Å": {"C–H, parting": 1.65}, "bader_charge_of_the_gas's_atoms_at_its_end_e": -1.91, "barrier_eV": {"r²SCAN+rVV10": 0.79, "rev-vdW-DF2": 0.72, "optB88-vdW": 0.75, "spread": "0.07 eV (9%)"}, "top_eV": {"r²SCAN+rVV10": -2.56, "rev-vdW-DF2": -2.16, "optB88-vdW": -1.87, "spread": "0.69 eV (27%)"}, "reaction_energy_eV": {"r²SCAN+rVV10": -3.61, "rev-vdW-DF2": -3.11, "optB88-vdW": -2.83, "spread": "0.78 eV (22%)"}, "vibrations": "calculated", "log10_prefactor_per_second_at_250_C": 13.5, "notes_on_the_results": {"doubts": ["By r²SCAN+rVV10 at 250 °C its H could return within a second, so its rate holds only if that H is carried off."]}}, "log10_rate_of_the_fastest_reaction_per_site_per_second": {"r²SCAN+rVV10": [5.2, 5.4, 5.4], "rev-vdW-DF2": [5.4, 5.4, 5.4], "optB88-vdW": [5.3, 5.4, 5.4], "spread": [0.2, 0.0, 0.0]}}, "Si₃N₄": {"cell": "1.16 nm², 105 atoms before the gas, 1×1 k-points and 510 eV", "whole_molecule": {"held_by": "1 bond between its N and the face's Si", "shortest_distances_Å": {"its N to the face's Si": 2.22}, "bader_charge_of_the_bound_molecule_e": 0.0, "binding_energy_eV": {"r²SCAN+rVV10": -0.68, "rev-vdW-DF2": -0.63, "optB88-vdW": -0.75, "HSE06-D3(BJ)": -0.72, "ωB97M-V": -0.72, "spread": "0.12 eV (18%)"}, "vibrations": "calculated", "desorption": {"log10_prefactor_per_second_at_250_C": 17.0, "log10_rate_constant_per_second": {"r²SCAN+rVV10": [10.3, 11.6, 12.4], "rev-vdW-DF2": [10.9, 12.1, 12.9], "optB88-vdW": [9.5, 10.9, 11.9], "HSE06-D3(BJ)": [9.8, 11.2, 12.1], "ωB97M-V": [9.8, 11.2, 12.1], "spread": [1.4, 1.2, 1.0]}}}, "reactions": "None was found, of the sorts that are searched."}}, "inhibitor_layers": {"W(110)": {"form": "a layer of C₅H₄N from pyridine, held by N–W and C–W bonds (pyridine → C₅H₄N* + ½ H₂)", "molecules_in_the_cell": 7, "molecules_per_nm2": 4.7, "height_Å": 5.1, "bonds_to_the_face": {"N–W": {"for_each_molecule": 1.6, "mean_Å": 2.21}, "C–W": {"for_each_molecule": 2.1, "mean_Å": 2.31}}, "share_of_the_face_hidden_from_above": 0.95, "widest_opening_from_above_Å": 1.1, "widest_opening_with_one_missing_Å": 2.1, "energy_of_adding_the_first_eV": {"r²SCAN+rVV10": -2.52, "rev-vdW-DF2": -2.24, "optB88-vdW": -2.05, "spread": "0.47 eV (19%)"}, "loss_by_H₂O": {"equation": "C₅H₄N* + H₂O → pyridine + OH*", "doubts": ["Some of these results are doubtful; see the notes after them."], "reaction_energy_with_the_by_product_in_the_gas_eV": {"r²SCAN+rVV10": 0.37, "rev-vdW-DF2": 0.43, "optB88-vdW": 0.53, "spread": "0.16 eV (43%)"}, "vibrations": "calculated", "notes_on_the_results": {"doubts": ["Its path passes through a minimum at -1.53 eV in r²SCAN+rVV10, and its rate includes the wait there, with another state's vibrations standing in for that minimum's.", "The layer is crowded, in that its weakest molecule gains 1.6 eV less than a lone one in r²SCAN+rVV10. Any one molecule's loss can relieve that, so a fast loss may only thin the layer."]}}}, "Si₃N₄": {"no_layer": "No layer was built, since by r²SCAN+rVV10 the whole molecule leaves within a second even at 100 °C, and no reaction that was found would leave a lasting product within an hour at 1 kPa and up to 400 °C."}}, "precursor_on_a_full_layer": {"W(110)": {"whole_molecule": {"held_by": "no bond or hydrogen bond, going by distances", "shortest_distances_Å": {"its H to an inhibitor's H": 2.09}, "height_of_its_Hf_above_the_undisturbed_layer's_highest_heavy_atom_Å": 3.6, "bader_charge_of_the_bound_molecule_e": 0.01, "binding_energy_eV": {"r²SCAN+rVV10": -0.71, "rev-vdW-DF2": -0.6, "optB88-vdW": -0.88, "spread": "0.28 eV (39%)"}, "vibrations": "estimated", "desorption": {"log10_rate_constant_per_second": {"r²SCAN+rVV10": [11.7, "at once", "at once"], "rev-vdW-DF2": [12.9, "at once", "at once"], "optB88-vdW": [9.6, 11.4, 12.5], "spread": [3.3, null, null]}}}, "fastest_reaction_by_r²SCAN+rVV10_at_250_C": {"equation": "Hf(MeCp)₂Me(OMe) → C₁₄H₁₉HfO* + H*, by C–H scission", "doubts": ["Some of these results are doubtful; see the notes after them."], "sort": "scission of one of its C–H bonds", "lengths_at_its_top_Å": {"C–H, parting": 1.8}, "barrier_eV": {"r²SCAN+rVV10": 2.76, "rev-vdW-DF2": 2.76, "optB88-vdW": 2.73, "spread": "0.03 eV (1%)"}, "reaction_energy_eV": {"r²SCAN+rVV10": 0.31, "rev-vdW-DF2": 0.51, "optB88-vdW": 0.28, "spread": "0.23 eV (74%)"}, "vibrations": "estimated", "log10_prefactor_per_second_at_250_C": 10.3, "notes_on_the_results": {"doubts": ["Its product has a HfC₁₄H₁₉O with no bond to the face or the layer. Whether that would stay wasn't calculated.", "The search moved inhibitors by up to 1.5 Å across the face, and the energies include that. No barrier to those moves was calculated, so the layer may block more than this shows."]}}, "log10_rate_of_the_fastest_reaction_per_site_per_second": {"r²SCAN+rVV10": [-27.7, -23.3, -20.3], "rev-vdW-DF2": [-29.0, -24.3, -21.1], "optB88-vdW": [-25.2, -21.3, -18.6], "spread": [3.8, 3.0, 2.5]}}}, "precursor_on_a_layer_with_one_molecule_missing": {"W(110)": {"whole_molecule": {"held_by": "no bond or hydrogen bond, going by distances", "shortest_distances_Å": {"its H to an inhibitor's H": 2.15}, "height_of_its_Hf_above_the_undisturbed_layer's_highest_heavy_atom_Å": 2.4, "bader_charge_of_the_bound_molecule_e": -0.01, "binding_energy_eV": {"r²SCAN+rVV10": -1.02, "rev-vdW-DF2": -0.87, "optB88-vdW": -1.07, "spread": "0.20 eV (20%)"}, "vibrations": "estimated", "desorption": {"log10_prefactor_per_second_at_250_C": 18.8, "log10_rate_constant_per_second": {"r²SCAN+rVV10": [7.9, 10.0, 11.4], "rev-vdW-DF2": [9.7, 11.5, 12.6], "optB88-vdW": [7.3, 9.5, 11.0], "spread": [2.4, 2.0, 1.6]}}}, "fastest_reaction_by_r²SCAN+rVV10_at_250_C": {"equation": "Hf(MeCp)₂Me(OMe) → C₁₄H₁₉HfO* + H*, by C–H scission", "doubts": ["Some of these results are doubtful; see the notes after them."], "sort": "scission of one of its C–H bonds", "lengths_at_its_top_Å": {"C–H, parting": 1.69}, "barrier_eV": {"r²SCAN+rVV10": 1.51, "rev-vdW-DF2": 1.63, "optB88-vdW": 1.73, "spread": "0.22 eV (15%)"}, "reaction_energy_eV": {"r²SCAN+rVV10": -0.04, "rev-vdW-DF2": 0.29, "optB88-vdW": 0.13, "spread": "0.33 eV"}, "vibrations": "estimated", "log10_prefactor_per_second_at_250_C": 10.0, "notes_on_the_results": {"doubts": ["By r²SCAN+rVV10 at 250 °C its H could return within a second, so its rate holds only if that H is carried off.", "Its product has a HfC₁₄H₁₉O with no bond to the face or the layer. Whether that would stay wasn't calculated.", "The search met a form of the layer that lies 0.52 eV below the one that it was given, and its energies count from that."]}}, "log10_rate_of_the_fastest_reaction_per_site_per_second": {"r²SCAN+rVV10": [-9.3, -8.5, -7.9], "rev-vdW-DF2": [-12.6, -11.1, -10.1], "optB88-vdW": [-11.4, -10.2, -9.3], "spread": [3.3, 2.6, 2.2]}, "other_reactions": [{"equation": "Hf(MeCp)₂Me(OMe) → Hf(MeCp)₂(OMe)* + Me*", "doubts": ["Some of these results are doubtful; see the notes after them."], "r²SCAN+rVV10": {"reaction_energy_eV": 0.17}, "notes_on_the_results": {"doubts": ["At 250 °C its product mostly falls back.", "Its product has a HfC₁₃H₁₇O with no bond to the face or the layer. Whether that would stay wasn't calculated.", "The search took the layer to a lower form. Relaxed alone in r²SCAN+rVV10, it lies 0.38 eV lower for the reaction's top and 0.38 eV lower for the products on the surface, and those energies count from it. No barrier to the layer's change was calculated."]}}], "notes_on_the_results": {"doubts": ["The search met a form of the layer that lies 0.52 eV below the one that it was given, and its energies count from that."]}}}, "comparison": {"about": "These are calculated steps on ideal slabs, and no forecast of whether or where a film grows, even where the methods agree. A rule that we built on such steps called 22 of 50 published cases of selective deposition rightly (44%), where always saying “no selectivity” gets 25. What follows comes from the same states as the rates above. The precursor's uptake is how often an empty site gains it for at least a second. Where the bound molecule stays that long, every collision is assumed to count, less any that a calculated saddle before that state turns back. Otherwise it's the collisions times the chance of its likeliest reaction that leaves its central atom there. It has a range where a product can fall back or carry that atom off, or where the whole molecule, if it ignored its neighbours, would fill most sites but leaves within a second, as the further step that uses that state up takes a second or no time. Where r²SCAN+rVV10 has a by-product leave within that second, its calculated exit is the further step, and gives no range. By our own criterion the inhibitor stays where a lone molecule takes the layer's form within 100 s at 100 Pa, and then can't return to the gas within a second. A form that loses an H to a metal, or an acidic one to a bare metallic nitride's N or a metal's adsorbed O (whose hop to the metal is assumed), stays instead unless it's over 0.2 eV uphill in free energy, with that H adsorbed or gone as H₂ at 0.1 Pa, and always where we lack the H's energy. The layer is then taken to be complete, unless heat removes one of its molecules, or takes one over the top of a scission on a metal (other than a β hydrogen's), within a second, which may only thin it, and the precursor then has no rate. Nor has it where a form that wouldn't last crosses such a top, or loses one of two fragments other than H, sooner than it returns to the gas. Otherwise, where no form stays the surface is taken to be clean, though a few molecules may still break there, and where only another form does, whose layer wasn't calculated, the precursor has no rate. A layer is full by our own cut-off on what a further molecule gains, and a missing molecule's site is as it was before the inhibitor came. Further bonds, cross-links and reactions of a molecule's leftover ligands are left out, and only a few sorts of loss were searched. A form that has given off a by-product is assumed not to return, though on a hydroxylated oxide it might, by taking a neighbouring OH's proton.", "the_inhibitor's_fate": {"W(110)": {"note": "These leave out its decomposition, which has no calculated rate.", "r²SCAN+rVV10": ["stays unless it decomposes", "stays unless it decomposes", "stays unless it decomposes"], "rev-vdW-DF2": ["stays unless it decomposes", "stays unless it decomposes", "stays unless it decomposes"], "optB88-vdW": ["stays unless it decomposes", "stays unless it decomposes", "stays unless it decomposes"]}, "Si₃N₄": {"r²SCAN+rVV10": ["doesn't stay", "doesn't stay", "doesn't stay"], "rev-vdW-DF2": ["doesn't stay", "doesn't stay", "doesn't stay"], "optB88-vdW": ["doesn't stay", "doesn't stay", "doesn't stay"], "HSE06-D3(BJ)": ["doesn't stay", "doesn't stay", "doesn't stay"], "ωB97M-V": ["doesn't stay", "doesn't stay", "doesn't stay"]}}, "log10_of_the_precursor's_uptake_on_W(110)_over_that_on_Si₃N₄": {"without the inhibitor": {"r²SCAN+rVV10": [8.5, 8.6, 8.6], "rev-vdW-DF2": [10.3, 10.1, 9.9], "optB88-vdW": [6.7, 7.1, 7.4], "spread": [3.6, 3.0]}}, "at_250_C": {"the inhibitor": "By r²SCAN+rVV10, on W(110) the inhibitor stays unless it decomposes, and on Si₃N₄ it doesn't stay. On W(110) H₂O removes a better-held molecule of the layer in about 10^1 s (C₅H₄N* + H₂O → pyridine + OH*, +0.4 eV), which may only thin it, as it's crowded. What that leaves can differ from the calculated gap. On W(110) no rate is given for the layer's loss by heat.", "without the inhibitor": "By r²SCAN+rVV10, on W(110) the precursor binds by 3.1 eV and stays, and is assumed to be taken up at every collision, which is an upper limit, as any barrier on its way in is left out. On W(110) its bound state already has a bond far longer than in the gas, and so is partly reacted. On Si₃N₄ the precursor is taken up by reacting (N–H* + Hf(MeCp)₂Me(OMe) → N–Hf(MeCp)₂Me* + MeOH), at about 10^-5 s⁻¹. Its calculated uptake is at least tenfold faster on W(110) by all 3 methods."}}, "run_times": {"about": "Measured hours of all the calculations that this pair draws on, most of which other records share. A card is a GPU.", "programs": ["dft", "dft", "PET-MAD-S 1.6.0", "simple-dftd3 1.7"], "r²SCAN+rVV10": {"core_hours": 1452.78, "card_hours": 0.62}, "rev-vdW-DF2": {"core_hours": 205.45}, "optB88-vdW": {"core_hours": 184.62}, "HSE06-D3(BJ)": {"core_hours": 0.1, "card_hours": 0.05}, "ωB97M-V": {"core_hours": 0.26, "card_hours": 0.1}, "searches, and other runs": {"core_hours": 383.67, "card_hours": 0.19}}}